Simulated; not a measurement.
{"formula": "Co3S4", "space_group": "C2/m", "property": "Bader charges", "method": {"name": "r²SCAN, with Bader's analysis of the density", "program": "our DFT code", "known_error": "In our tests on over 100 crystals, our DFT code's and VASP's mean charges of an element differed by 0.01 e in the median, and by about 0.3 e at most, in perchlorates, where our DFT code's match a calculation with all the electrons."}, "notes": ["Sites are numbered by element in the order of the structure's list, and are given only where an element's atoms differ by 0.05 e or more.", "A Bader charge is not an oxidation state: in a salt it's usually smaller, and in an alloy it also counts how the atoms share the space.", "Our own script averages the atoms' charges, and gives any maximum of the density on a bond between two like atoms of a non-metal or metalloid to those atoms.", "The remaining notes are on the crystal's structure and ground state.", "r²SCAN's large moments can open a gap in a chalcogenide or pnictide of Fe, Co or Ni that is really a metal, as FeSe is, though a real gap may also be over twice as wide.", "r²SCAN can choose the wrong magnetic order, or give one to a crystal that really has none."], "structure": {"cell": {"a": 11.992, "b": 3.363, "c": 5.825, "beta": 119.85}, "sites": [["Co", "2a", 0, 0, 0], ["Co", "4i", 0.2578, 0, 0.2679], ["S", "4i", 0.1356, 0, 0.4599], ["S", "4i", 0.3608, 0, 0.0252]], "relaxed_in": "r²SCAN", "starting_structure": "a calculated one from the Alexandria database"}, "values": {"mean_charges_e": {"Co": 0.83, "S": -0.62}, "charges_of_unlike_sites_e": {"Co1": 0.93, "Co2": 0.78, "S1": -0.56, "S2": -0.68}, "mean_basin_volumes_Å3": {"Co": 9.3, "S": 18.5}}, "ground_state": {"method": "r²SCAN", "program": "our DFT code", "energy_above_hull_meV_per_atom": 65, "magnetic_order": "antiferromagnetic"}, "notes_on_the_results": {"notes": ["The remaining notes are on the crystal's structure and ground state.", "The crystal lies 65 meV per atom above another structure of this formula, a measured one (COD 1011005) in space group Fd-3m."]}, "run_times": {"this_property": ["Our DFT code, r²SCAN single point with Bader charges (14 atoms, 240 k-points, spin-polarised): 54 s on 16 vCPUs (AMD EPYC)."]}}